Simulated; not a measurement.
{"formula": "Rb2TlTeSe", "space_group": "P2_1/m", "property": "relaxed structure and formation energy", "method": {"name": "r²SCAN+rVV10", "program": "dft"}, "notes": ["The values with spin–orbit coupling rest on a further run, with no atom moved. All the others leave it out.", "The hull is built from a list of measured and predicted phases of these elements, in the same method. Most of those were relaxed by a learned potential and then loosely by DFT, which in a few left the potential's cell as it was.", "Without spin–orbit coupling, which lowers free atoms of Tl, Pb, Bi and Po, the cohesive energy is too high.", "The states at the Fermi level are averaged over about 0.1 eV.", "A label such as Rb1 counts that element's sites, in the structure's order.", "The formation energy is relative to bcc Rb, hcp Tl, trigonal Te and trigonal Se.", "Our list of phases has no other structure of this formula, so none was compared."], "values": {"formation_energy_eV_per_atom": -0.938, "energy_above_hull_meV_per_atom": 21, "cohesive_energy_eV_per_atom": 2.78, "band_gap_eV": 0.0, "states_at_fermi_level_per_eV_per_atom": 0.12, "unenhanced_sommerfeld_coefficient_mJ_per_K2_per_mol_of_atoms": 0.29, "density_g_per_cm3": 5.05, "volume_Å3_per_atom": 38.3, "magnetic_order": "none", "formation_energy_with_spin_orbit_eV_per_atom": -0.933, "band_gap_with_spin_orbit_eV": 0.0, "states_at_fermi_level_with_spin_orbit_per_eV_per_atom": 0.12, "dimensions_of_bonding": 3, "is_polar": false, "nearest_neighbours_Å": {"Tl–Se": 2.69, "Tl–Te": 3.04, "Rb–Se": 3.37}, "neighbours": {"Rb1": "3 Se (1 at 3.37 and 2 at 3.53 Å), 3 Te (1 at 3.80 and 2 at 4.04 Å), 1 Tl at 3.91 Å and 1 Rb at 4.04 Å [RbSe₃Te₃ octahedron, angles 80 to 104°]", "Rb2": "3 Se (2 at 3.43 and 1 at 3.45 Å), 3 Tl (1 at 3.68 and 2 at 3.89 Å), 2 Rb at 3.80 Å and 3 Te (1 at 3.90 and 2 at 4.01 Å) [RbSe₃Te₃ octahedron, angles 73 to 113°]", "Tl": "1 Se at 2.69 Å and 3 Te (2 at 3.04 and 1 at 3.21 Å) [TlSeTe₃, with angles of 98, 101, 110 and 133°]", "Te": "3 Tl (2 at 3.04 and 1 at 3.21 Å) and 6 Rb at 3.80 to 4.04 Å", "Se": "1 Tl at 2.69 Å and 6 Rb at 3.37 to 3.53 Å"}, "lowest_mixture_of_other_formulas": [{"formula": "Rb3TlSe3", "space_group": "P2_1/c", "share_of_atoms": 0.467, "formation_energy_eV_per_atom": -1.076, "structure_is_from": "Alexandria"}, {"formula": "RbTlTe", "space_group": "Pnma", "share_of_atoms": 0.3, "formation_energy_eV_per_atom": -0.794, "structure_is_from": "Alexandria"}, {"formula": "Rb3TlTe3", "space_group": "P2_1/c", "share_of_atoms": 0.233, "formation_energy_eV_per_atom": -0.936, "structure_is_from": "Alexandria"}], "energy_above_that_mixture_meV_per_atom": 21}, "structure": {"cell": {"a": 8.357, "b": 5.582, "c": 8.218, "beta": 92.24}, "sites": [["Rb", "2e", -0.0058, 0.25, 0.2232], ["Rb", "2e", 0.4699, 0.25, 0.153], ["Tl", "2e", 0.6739, 0.25, 0.5576], ["Te", "2e", 0.2917, 0.25, 0.5844], ["Se", "2e", 0.7685, 0.25, 0.8742]], "relaxed_in": "r²SCAN+rVV10", "before_relaxation": {"source": "a calculated one from the Alexandria database", "space_group": "P2_1/m", "cell": {"a": 8.588, "b": 5.624, "c": 8.663, "beta": 92.64}, "sites": [["Rb", "2e", 0.0011, 0.25, 0.2131], ["Rb", "2e", 0.4838, 0.25, 0.1656], ["Tl", "2e", 0.6808, 0.25, 0.5679], ["Te", "2e", 0.2909, 0.25, 0.5661], ["Se", "2e", 0.7581, 0.25, 0.8783]]}}, "notes_on_the_results": {"notes": ["DFT reaches this structure both by itself and after a learned potential has taken the relaxation's first steps. No distortion of lower symmetry was looked for, except any that an order of spins or orbitals brings, so the crystal may be unstable against one.", "Through its 3 Te and 1 Se, Tl shares edges with 2 Tl, and corners with 2 Tl (Tl–Te–Tl 133°). That count leaves out Rb.", "No moments survive from a start with parallel spins."], "on_the_method": {"known_error": "On compounds with a large volume per atom in our tests, it missed measured formation enthalpies by 0.06 eV per atom and volumes by 1.7% on average. Its competing phases and elements may have used any of our builds. Put on one zero, their energies agreed within 0.13 meV per atom in nine of ten, but about one magnetic run in fifty ended in another state."}}, "run_times": {"relaxation_and_ground_state": ["The learned potential PET-MAD, first guess at the structure, which DFT may not use (10 atoms): 14 s on 4 vCPUs (Intel Xeon).", "r²SCAN+rVV10 single point, 3 runs (10 atoms): from 24 s (90 k-points, light settings) to 28 s (24 k-points, spin-polarised) on 4 vCPUs (Intel Xeon), summing to 79 s.", "r²SCAN+rVV10 single point (10 atoms, 90 k-points, spin-polarised, light settings): 17 s on 16 vCPUs (Intel Xeon).", "r²SCAN+rVV10 relaxation, 3 runs (10 atoms): from 11 s (48 k-points, 6 steps) to 39 s (120 k-points, 7 steps) on 16 vCPUs (Intel Xeon), summing to 88 s.", "r²SCAN+rVV10 single point with band energies (10 atoms, 128 k-points, bands at 154 k-points): 22 s on 16 vCPUs (Intel Xeon).", "r²SCAN+rVV10 single point with density of states (10 atoms, 54 k-points, 432-point k-mesh for the density of states): 15 s on 16 vCPUs (Intel Xeon).", "r²SCAN+rVV10+SOC single point with density of states (10 atoms, 54 k-points, 432-point k-mesh for the density of states): 48 s on 16 vCPUs (Intel Xeon).", "Together these used 57 vCPU-minutes."]}}